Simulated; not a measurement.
{"formula": "SrIn2As2", "space_group": "P6_3/mmc", "property": "relaxed structure and ground state", "method": {"name": "r²SCANh", "program": "dft", "in_general": "The crystal is relaxed with density functional theory in a plane-wave PAW code, using r²SCANh, a hybrid of r²SCAN with a tenth of exact exchange, with spin. DFT starts from a learned potential's guess (PET-MAD or PET-OMat) where that lies near the starting structure, and from the starting structure too where the guess goes far. A few collinear magnetic orders are tried wherever a moment survives, and the relaxation keeps the starting symmetry unless such an order lowers it. All this is at 0 K, for perfectly ordered crystals, without zero-point energy, spin–orbit coupling, a Hubbard U or long-range dispersion forces. Here r²SCAN relaxes each crystal first and searches its magnetic orders. r²SCANh then relaxes it again on a coarser k-mesh, and its energy is corrected to the usual mesh by the change that r²SCAN shows between the two. That leaves an error of about 2 meV per atom in an insulator, and up to 20 in a metal. Where both functionals give a crystal no moments and a gap of over 0.15 eV, and r²SCAN shows that the coarser mesh displaces its structure, that is corrected in the same way."}, "values": {"volume_Å3_per_atom": 28.33, "density_g_per_cm3": 5.48, "formation_energy_eV_per_atom": -0.831, "band_gap_eV": 0.42, "least_direct_gap_eV": 0.42, "magnetic_order": "none"}, "structure": {"cell": {"a": 4.241, "c": 18.19}, "sites": [["Sr", "2a", 0, 0, 0], ["In", "4f", "1/3", "2/3", 0.1734], ["As", "4f", "1/3", "2/3", 0.6092]], "relaxed_in": "r²SCANh", "starting_structure": "a calculated one from the Materials Project", "before_relaxation": {"space_group": "P6_3/mmc", "cell": {"a": 4.259, "c": 18.205}, "sites": [["Sr", "2a", 0, 0, 0], ["In", "4f", "1/3", "2/3", 0.1731], ["As", "4f", "1/3", "2/3", 0.6088]]}}, "notes_on_the_results": {"notes": ["Relaxed SrIn₂As₂: space group P6_3/mmc, 10 atoms in the primitive cell, 28.33 Å³ per atom, 5.48 g/cm³", "Neighbours: Sr has 6 As at 3.15 Å [SrAs₆ octahedron, angles 85 to 95°]. In has 3 As at 2.71 Å and 1 In at 2.79 Å [InAs₃, with angles of 103°]. As has 3 In at 2.71 Å and 3 Sr at 3.15 Å. The shortest Sr–In distance is 3.99 Å.", "Formation energy: −0.831 eV per atom, from fcc Sr (space group Fm-3m, ferromagnetic in the lowest state that our search found in r²SCANh, unlike the real metal; the moments lower it by about 15 meV per atom), tetragonal In (space group I4/mmm) and grey As (space group R-3m).", "Magnetism: no moments.", "r²SCAN had relaxed the crystal to 28.51 Å³ per atom.", "Band gap (r²SCANh): 0.42 eV, direct, at Γ. On this structure r²SCAN's gap is 0.07 eV, and direct."]}, "run_times": {"this_calculation": ["r²SCAN single point, 6 runs (10 atoms): from 6 s (72 k-points) to 28 s (432 k-points) on 4 vCPUs, summing to 84 s.", "r²SCAN relaxation (10 atoms, 162 k-points, 5 steps): 21 s on 4 vCPUs (Intel Xeon 6975P-C).", "r²SCANh relaxation (10 atoms, 72 k-points, 5 steps): 1.7 min on 16 vCPUs (AMD EPYC).", "r²SCAN single point with band energies (10 atoms, 243 k-points, bands at 96 k-points): 9 s on 16 vCPUs (AMD EPYC).", "r²SCAN single point with band energies, 2 runs (10 atoms, 243 k-points, bands at 3 k-points): 9 s each on 4 vCPUs (AMD EPYC).", "r²SCANh single point (10 atoms, 98 k-points): 47 s on 16 vCPUs (AMD EPYC).", "r²SCANh single point with band energies (10 atoms, 98 k-points, bands at 3 k-points): 25 s on 16 vCPUs (AMD EPYC).", "Together these used 57 vCPU-minutes."]}}